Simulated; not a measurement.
{"formula": "SiC", "space_group": "P6_3mc", "property": "dielectric response", "method": {"name": "r²SCAN perturbation theory, at 0 K", "program": "dft", "known_error": "In our tests against measurements, in r²SCAN, electronic permittivities of main-group and closed-shell compounds were typically 4% too high (65 crystals), and static ones under 20 were 4% off (85, mostly measured at room temperature)."}, "notes": ["The indices and the reflectance, at normal incidence, hold well below the gap and above the vibrations, and the polarisability is by Clausius and Mossotti's relation. A single permittivity is a mean over directions, and the single index and the reflectance follow from the mean electronic permittivity. The principal indices are listed lowest first, and the birefringence is their spread.", "Tensors have x along a and y in the plane of a and b, and a Born tensor is that of the atom at its site's listed position, with a row for each direction of the field. An element's sites are numbered in the structure's order.", "The listed frequencies are harmonic, at Γ and transverse, with each degenerate set given once. Stability away from Γ wasn't calculated.", "The static permittivity is for a cell that keeps its shape, so it leaves out any part from a piezoelectric strain.", "The remaining notes are on the crystal's structure and ground state.", "The gap in r²SCAN is typically 20 to 30% too narrow, by our tests."], "caution": "The crystal's structure or ground state is in some doubt; see the notes after the results.", "values": {"static_permittivity": 9.92, "electronic_permittivity": 6.61, "ionic_permittivity": 3.32, "refractive_index": 2.57, "principal_refractive_indices": [2.557, 2.557, 2.597], "birefringence": 0.039, "reflectance_below_the_gap": 0.193, "electronic_polarisability_Å3_per_formula_unit": 3.21, "static_permittivity_tensor": [[9.78, 0, 0], [0, 9.78, 0], [0, 0, 10.2]], "electronic_permittivity_tensor": [[6.54, 0, 0], [0, 6.54, 0], [0, 0, 6.74]], "born_charges_e": [{"site": "Si1", "mean": 2.67, "tensor": [[2.69, 0, 0], [0, 2.69, 0], [0, 0, 2.62]]}, {"site": "Si2", "mean": 2.75, "tensor": [[2.72, 0, 0], [0, 2.72, 0], [0, 0, 2.79]]}, {"site": "Si3", "mean": 2.76, "tensor": [[2.7, 0, 0], [0, 2.7, 0], [0, 0, 2.89]]}, {"site": "C1", "mean": -2.72}, {"site": "C2", "mean": -2.73, "tensor": [[-2.69, 0, 0], [0, -2.69, 0], [0, 0, -2.82]]}, {"site": "C3", "mean": -2.73, "tensor": [[-2.71, 0, 0], [0, -2.71, 0], [0, 0, -2.77]]}], "infrared_active_frequencies_cm-1": [239, 244, 508, 516, 772, 780, 790, 800, 891, 896], "permittivity_that_each_adds": [0.0, 0.0, 0.0, 0.0, 0.0, 0.0, 1.15, 2.16, 0.0, 0.0], "other_optical_frequencies_cm-1": [147, 151, 272, 284, 286, 616, 769, 791, 792, 845, 949, 955], "highest_polar_longitudinal_frequency_cm-1": 978}, "measured": ["The measured static permittivity is 10.03, along c, from refractive index data (quoted by Burin et al., arXiv:2410.06798, 2024).", "The measured static permittivity is 9.66, in the basal plane, from refractive index data (quoted by Burin et al., arXiv:2410.06798, 2024).", "The measured electronic permittivity is 6.7, along c, from refractive index data (quoted by Burin et al., arXiv:2410.06798, 2024).", "The measured electronic permittivity is 6.52, in the basal plane, from refractive index data (quoted by Burin et al., arXiv:2410.06798, 2024).", "The measured refractive index is about 2.585, for light polarised along c, extrapolated to long wavelengths from 467 to 691 nm, at 300 K (quoted by the Ioffe Institute's archive of semiconductors).", "The measured refractive index is about 2.555, for light polarised in the basal plane, extrapolated to long wavelengths from 467 to 691 nm, at 300 K (quoted by the Ioffe Institute's archive of semiconductors).", "The measured birefringence is 0.043, for yellow sodium light (quoted by Golightly, The Canadian Mineralogist, 1969).", "A static permittivity can change greatly with temperature where a phonon is soft.", "An index that is measured with visible or near-infrared light lies above its long-wavelength limit, and the more so the nearer the light is to the gap.", "Measured: electronic permittivity 6.7 (6H, 300 K).", "Measured on SiC (3-layer polytype, F-43m): highest zone-centre phonon 795 cm⁻¹ (Raman).", "Measured: refractive index 2.6 (6H, visible range).", "Measured: refractive index 2.72 (6H).", "Measured: refractive index 2.67 (α, 6H).", "Measured: static permittivity 10 (6H, 300 K).", "Measured: static permittivity 9.7 (6H, 298 K).", "Measured: static permittivity 9.7 (6H).", "Measured on SiC (phase not stated): zone-centre LO phonon 29.15 THz.", "Measured on SiC (phase not stated): zone-centre LO phonon 970 cm⁻¹ (infrared lattice spectrum).", "Measured on SiC (3C, F-43m): zone-centre LO phonon 972.7 cm⁻¹ (Raman scattering)."], "structure": {"cell": {"a": 3.079, "c": 15.106}, "sites": [["Si", "2a", 0, 0, 0], ["Si", "2b", "1/3", "2/3", 0.1668], ["Si", "2b", "1/3", "2/3", 0.8333], ["C", "2a", 0, 0, 0.3746], ["C", "2b", "1/3", "2/3", 0.0418], ["C", "2b", "1/3", "2/3", 0.7083]], "relaxed_in": "r²SCAN", "starting_structure": "a measured one from the Crystallography Open Database"}, "ground_state": {"method": "r²SCAN", "program": "dft", "energy_above_hull_meV_per_atom": 0, "magnetic_order": "none"}, "notes_on_the_results": {"notes": ["Of the 3.32 that the ions add to the mean permittivity, 2.16 comes from the vibration at 800 cm⁻¹ (kinetic energy 70% C and 30% Si) and 1.15 from that at 790 cm⁻¹ (70% C and 30% Si). The polar vibrations' mean frequency, weighted by what each adds and taken over inverse squares, is 797 cm⁻¹.", "The lowest optical vibration's kinetic energy is 71% Si and 29% C, and the highest one's 72% C and 28% Si.", "The remaining notes are on the crystal's structure and ground state.", "One structure of this formula that might lie lower, SiC (a second form in space group R3m, with 98 atoms in its primitive cell), went uncalculated, so the energy above the hull may be too low."]}, "run_times": {"this_property": ["r²SCAN DFPT Γ-point phonons, permittivity and Born charges with their ground state (12 atoms, 128 k-points, 128-point k-mesh for the field's response in a reduced basis): 68 s on 16 vCPUs (Intel Xeon)."]}}